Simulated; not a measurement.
{"formula": "AcMgPbI", "space_group": "R-3m", "property": "refractive index and optical absorption", "method": {"name": "r²SCAN with spin–orbit coupling, by independent particles, with the shift that would give HSE06's gap without the coupling, and without excitons, local fields or phonons", "program": "dft", "known_error": "In our tests it missed 15 measured gaps of compounds of Tl, Pb or Bi by 0.4 eV on average, mostly too low, and eight refractive indices were 4% too high."}, "notes": ["Each transition is smeared by 0.1 eV, which limits how well an onset is placed.", "Local fields would lower the index and the absorption most for light polarised perpendicular to its layers. In our tests on four layered semiconductors, that index less the one within the layers was 0.2 to 0.6 too high, so a large birefringence may be half the real one, and a small one many times too small or of the wrong sign.", "In our tests on five halides of Tl or Pb, HSE06's gap with the coupling was 0.4 to 1.0 eV narrower than the measured one.", "The remaining notes are on the crystal's structure and ground state.", "Without spin–orbit coupling, the gap in r²SCAN+rVV10 of a compound of Pb, Bi or Po can be far wider than the real one, as it is in PbTe and Bi₂Te₃.", "With spin–orbit coupling a gap in r²SCAN+rVV10 is usually too narrow, so it needn't be nearer the real one than the gap without."], "caution": "Some of these results are doubtful; see the notes after them.", "values": {"refractive_index_at_long_wavelengths": 3.29, "electronic_permittivity": 10.8, "refractive_index_at_589_nm": 4.41, "refractive_index_at_589_nm_by_polarisation": {"across c": 4.58, "along c": 4.05}, "birefringence_at_long_wavelengths": 0.178, "birefringence_at_589_nm": 0.527, "abbe_number": null, "onset_of_direct_absorption_at_1_per_μm_eV": 1.2, "onset_above_band_gap_eV": 0.56, "onset_of_direct_absorption_at_10_per_μm_eV": 1.44, "direct_absorption_at_589_nm_per_μm": 32, "efficiency_of_an_ideal_solar_cell_0.5_μm_thick_by_direct_absorption_percent": 13.3}, "structure": {"cell": {"a": 4.828, "c": 44.519}, "sites": [["Ac", "6c", 0, 0, 0.0845], ["Mg", "6c", 0, 0, 0.311], ["Pb", "6c", 0, 0, 0.3775], ["I", "6c", 0, 0, 0.2032]], "relaxed_in": "r²SCAN+rVV10", "starting_structure": "a calculated one from the Alexandria database"}, "ground_state": {"method": "r²SCAN+rVV10", "program": "dft", "energy_above_hull_meV_per_atom": 24, "magnetic_order": "none"}, "notes_on_the_results": {"notes": ["Every transition is moved up by 0.18 eV, which without the coupling would make the least direct gap 1.31 eV, as in HSE06. The coupling narrows r²SCAN's least direct gap by 0.10 eV, to 1.03 eV, which the shift makes 1.20 eV. It narrows r²SCAN's band gap by 0.32 eV, and the same change turns the 0.97 eV in HSE06 into 0.65 eV.", "The absorption at 589 nm is rough: near that height above the edge, a sum on this k-mesh without the coupling is up to 30% off the converged absorption. The absorption that is given below without the coupling is the converged one.", "All polarisations reach 1 per μm together, at 1.20 eV.", "Up to 8 eV, the mean ε₂, smoothed by 0.1 eV, has a peak of 15 at 2.2 eV.", "Light of 589 nm lies above the direct gap, so the index there is the real part of a complex one, which we haven't tested and which can change fast with the wavelength. The mean index doesn't rise from 656 nm to 486, where it is 3.85 and 2.94, so it has no Abbe number.", "Sunlight (AM1.5G) offers 61.1 mA/cm² above the band gap of 0.65 eV, of which a film 500 nm thick on a mirror, with no reflection at its front, absorbs 39.6 by direct transitions. With only the radiative loss of a perfect absorber with that gap, a film's efficiency would be 13.3%. With so indirect a gap a real film also absorbs with a phonon's help, as silicon does, and could be far more efficient.", "Without the coupling, by the same functional and shift, absorption would reach 1 per μm at 1.31 eV, which is 0.34 eV above its band gap of 0.97 eV; the spread between polarisations would be 0.35 eV; at 589 nm the absorption would be 19 per μm and the index 4.45; a film's efficiency would be 21.8%."]}, "run_times": {"this_property": ["r²SCAN single point, 2 runs (8 atoms): 13 s (49 k-points) and 26 s (128 k-points) on 4 vCPUs (Intel Xeon).", "r²SCAN single point with band energies, 2 runs (8 atoms, 100 k-points): 22 s (bands at 20 k-points) and 43 s (bands at 59 k-points) on 4 vCPUs (Intel Xeon).", "HSE06 single point with band energies (8 atoms, 64 k-points, bands at 2 k-points): 71 s on 32 vCPUs (Intel Xeon).", "r²SCAN+SOC single point with band energies (8 atoms, 64 k-points, with a search for the band edges over many further k-points): 1.8 min on 16 vCPUs (AMD EPYC).", "r²SCAN+SOC ground state and band symmetries (8 atoms, 6×6×6 k-mesh): 58 s on 16 vCPUs (AMD EPYC).", "r²SCAN+SOC single point with independent-particle optics (8 atoms, 121 k-points, 3,267-point k-mesh for the optics, 150 empty bands): 26 min on 32 vCPUs (Intel Xeon).", "r²SCAN single point with independent-particle optics (8 atoms, 121 k-points, 3,267-point k-mesh for the optics, 75 empty bands): 3.3 min on 16 vCPUs (Intel Xeon).", "r²SCAN single point with independent-particle optics (8 atoms, 121 k-points, 75 empty bands, k·p interpolation between the k-points): 6.5 min on 4 vCPUs (Intel Xeon).", "Together these used 17 vCPU-hours."]}}